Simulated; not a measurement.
{"formula": "V3Fe5", "space_group": "Cmmm", "property": "electric field gradients and quadrupole couplings", "method": {"name": "r²SCAN", "program": "dft", "known_error": "In our tests on 74 crystals, none a known magnet or with a U, 83 quadrupole couplings lay typically 10% from the measured ones, but small ones can be far off, and in four salts with nearly degenerate d orbitals Fe's Mössbauer splittings were mostly 1.6 to 3 times too large."}, "notes": ["The gradients are for atoms at rest. Vzz is the tensor's principal value of largest size. A coupling is the size of eQVzz/h, for the isotope's tabulated quadrupole moment Q (Stone, IAEA, INDC(NDS)-0833, 2021). A site's number counts its element's sites in the structure's order.", "The gradients are those of the magnetic state, whose order, uneven filling of the orbitals or slight distortion can give a site a gradient or an asymmetry that the structure's symmetry forbids. Where it makes a site's atoms differ, the largest is given. An NQR line leaves out the hyperfine field of that order, which would split it.", "The remaining notes are on the crystal's structure and ground state.", "r²SCAN puts the magnetic metals Cr, Fe and Co too low in energy beside many of their compounds, so one that has been made can seem unstable, most of all where that element is among its competing phases.", "r²SCAN can give a metal moments that are too large, or that the real one lacks, and can choose the wrong order."], "caution": "Some of these results are doubtful; see the notes after them.", "structure": {"cell": {"a": 5.816, "b": 8.226, "c": 4.12}, "sites": [["V", "2a", 0, 0, 0], ["V", "4j", 0, 0.2549, 0.5], ["Fe", "2b", 0.5, 0, 0], ["Fe", "4e", 0.25, 0.25, 0], ["Fe", "4h", 0.2469, 0, 0.5]], "relaxed_in": "r²SCAN", "starting_structure": "a calculated one from the Alexandria database"}, "values": {"sites": {"V1": {"Vzz_1e21_V_per_m2": 0.96, "asymmetry": 0.78, "Vzz_axis": "along b", "isotope": "51V", "quadrupole_coupling_size_MHz": 1.21, "highest_NQR_line_MHz": 0.242}, "V2": {"Vzz_1e21_V_per_m2": 0.26, "asymmetry": 0.74, "Vzz_axis": "along a", "isotope": "51V", "quadrupole_coupling_size_MHz": 0.33, "highest_NQR_line_MHz": 0.067}, "Fe1": {"Vzz_1e21_V_per_m2": 0.55, "asymmetry": 0.26}, "Fe2": {"Vzz_1e21_V_per_m2": -2.35, "asymmetry": 0.16}, "Fe3": {"Vzz_1e21_V_per_m2": 1.53, "asymmetry": 0.86}}}, "ground_state": {"method": "r²SCAN", "program": "dft", "energy_above_hull_meV_per_atom": 47, "magnetic_order": "ferrimagnetic"}, "notes_on_the_results": {"notes": ["By Löwdin's projections, V1's d orbitals hold 3.98 electrons, and dxy + dx²−y² − (dxz + dyz)/2 − dz² is +0.03, with z along the axis of Vzz; V2's d orbitals hold 3.96 electrons, and dxy + dx²−y² − (dxz + dyz)/2 − dz² is −0.04, with z along the axis of Vzz. These counts move charge from anions to cations, so they compare only between sites with like neighbours, and to about 0.03 electron. A positive imbalance makes Vzz more positive, but uneven p orbitals, which aren't counted, often outweigh it.", "At Fe1, Fe2 and Fe3, a coarser mesh of k-points may change the gradient by up to a quarter, or by 0.04 × 10²¹ V/m² where it is small.", "Where the asymmetry is near 1, Vzz's sign and axis say little."]}, "run_times": {"this_property": ["r²SCAN single point with electric field gradients, 2 runs (8 atoms, spin-polarised): 73 s (1,936 k-points) and 3.0 min (3,920 k-points) on 16 vCPUs (AMD EPYC).", "r²SCAN single point (8 atoms, 864 k-points, spin-polarised): 54 s on 16 vCPUs (AMD EPYC).", "Together these used 83 vCPU-minutes."]}}